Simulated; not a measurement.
{"formula": "LaCmZr2O7", "space_group": "Imma", "property": "relaxed structure and formation energy", "method": {"name": "r²SCAN", "program": "dft", "known_error": "On compounds of Pa to Cm in our tests, with or without rVV10, it missed over 50 measured formation enthalpies by 0.07 to 0.08 eV per atom and 147 volumes by 2.2% on average."}, "notes": ["DFT took every step of the relaxation. No distortion of lower symmetry was looked for, except any that an order of spins or orbitals brings, so the crystal may be unstable against one.", "The values with spin–orbit coupling rest on a further run, with no atom moved and the spins started along c. All the others leave it out. With Pa to Cm we haven't tested the coupling's effect on the formation energy against measurement, and it can differ much between functionals and between programs.", "The hull is built from a list of measured and predicted phases of these elements, in the same method. Most of those were relaxed by a learned potential and then loosely by DFT, which in a few left the potential's cell as it was.", "In our tests the cohesive energies of 22 transition metals missed by 0.4 eV per atom on average, and a compound carries its elements' errors in proportion.", "In our tests the cohesive energies of Th to Cm missed by up to 1 eV per atom.", "The density takes Cm's mass number as 247.", "A label such as Zr1 counts that element's sites, in the structure's order.", "Our list of phases has no other structure of this formula, so none was compared.", "Nearly all the compounds of Cm from which the hull is built are copies of like elements' compounds, so a missing competing phase is likelier than usual.", "Curium has no stable isotope, so this crystal is radioactive.", "The gap in r²SCAN is typically 20 to 30% too narrow, by our tests.", "With spin–orbit coupling a gap in r²SCAN is usually too narrow, so it needn't be nearer the real one than the gap without.", "r²SCAN can choose the wrong magnetic order, or give one to a crystal that really has none."], "structure": {"cell": {"a": 7.6, "b": 7.594, "c": 10.746}, "sites": [["La", "4a", 0, 0, 0], ["Cm", "4c", 0.25, 0.25, 0.25], ["Zr", "4b", 0, 0, 0.5], ["Zr", "4d", 0.25, 0.25, 0.75], ["O", "4e", 0, 0.25, 0.1294], ["O", "4e", 0, 0.25, 0.4166], ["O", "4e", 0, 0.25, 0.8329], ["O", "16j", 0.2073, 0.0406, 0.6259]], "relaxed_in": "r²SCAN", "before_relaxation": {"source": "a guess, made by putting other elements into another crystal's structure, with its cell estimated from like compounds, by learned potentials and a fit to DFT's volumes", "space_group": "Imma", "cell": {"a": 7.593, "b": 7.594, "c": 10.741}, "sites": [["La", "4a", 0, 0, 0], ["Cm", "4c", 0.25, 0.25, 0.25], ["Zr", "4b", 0, 0, 0.5], ["Zr", "4d", 0.25, 0.25, 0.75], ["O", "4e", 0, 0.25, 0.1307], ["O", "4e", 0, 0.25, 0.4167], ["O", "4e", 0, 0.25, 0.8338], ["O", "16j", 0.2078, 0.0396, 0.6263]]}}, "values": {"formation_energy_eV_per_atom": -3.731, "energy_above_hull_meV_per_atom": 0, "cohesive_energy_eV_per_atom": 7.27, "band_gap_eV": 3.39, "gap_is_direct": false, "least_direct_gap_eV": 3.56, "density_g_per_cm3": 7.29, "volume_Å3_per_atom": 14.09, "magnetic_order": "antiferromagnetic", "kind_of_order_is_decided_in_this_method": true, "net_moment_μB_per_formula_unit": 0.0, "formation_energy_with_spin_orbit_eV_per_atom": -3.723, "band_gap_with_spin_orbit_eV": 3.07, "dimensions_of_bonding": 3, "is_polar": false, "nearest_neighbours_Å": {"Zr–O": 2.1, "Cm–O": 2.3, "La–O": 2.35}, "neighbours": {"La": "8 O (2 at 2.35, 2 at 2.61 and 4 at 2.62 Å)", "Cm": "8 O (2 at 2.30, 4 at 2.60 and 2 at 2.61 Å, the nearest two 180° apart)", "Zr1 and Zr2": "6 O at 2.10 Å [ZrO₆ octahedron, angles 82 to 98°]", "O1": "2 Cm at 2.30 Å and 2 La at 2.35 Å", "O2": "2 Zr at 2.10 Å (129° apart) and 2 Cm at 2.61 Å", "O3": "2 Zr at 2.10 Å (130° apart) and 2 La at 2.61 Å", "O4": "2 Zr at 2.10 Å (130° apart), 1 Cm at 2.60 Å and 1 La at 2.62 Å"}, "shortest_distances_of_other_pairs_Å": {"La–La": 3.8, "Cm–Zr": 3.8, "Zr–Zr": 3.8, "La–Cm": 3.8, "La–Zr": 3.8, "Cm–Cm": 3.8}, "lowest_mixture_of_other_formulas": [{"formula": "La3CmZr4O14", "space_group": "R-3m", "share_of_atoms": 0.667, "formation_energy_eV_per_atom": -3.765, "structure_is_by_analogy": true}, {"formula": "Cm2Zr2O7", "space_group": "Fd-3m", "share_of_atoms": 0.333, "formation_energy_eV_per_atom": -3.662, "structure_is_by_analogy": true}], "energy_above_that_mixture_meV_per_atom": 0}, "notes_on_the_results": {"notes": ["Through its 8 O, La shares edges with 2 La, 4 Cm and 6 Zr. Through its 8 O, Cm shares edges with 4 La, 2 Cm and 6 Zr. Through its 6 O, Zr1 shares edges with 2 La and 4 Cm, and corners with 6 Zr (Zr–O–Zr 129 to 130°). Through its 6 O, Zr2 shares edges with 4 La and 2 Cm, and corners with 6 Zr (Zr–O–Zr 130°).", "The formation energy is relative to double hcp La, antiferromagnetic distorted double hcp Cm, ω-Zr (lower in r²SCAN than its usual form) and O₂ molecules.", "The relaxed crystal is itself among the listed phases, one built by analogy with a form of LaNdZr₂O₇.", "The band gap is indirect, from a point near k = (0.54, 0.34, 0.39) to Γ. The least direct gap lies at Γ. Here k is in the reciprocal axes of the conventional cell."]}, "run_times": {"relaxation_and_ground_state": ["r²SCAN single point, 5 runs (22 atoms, spin-polarised): from 41 s (3×3×3 k-mesh, light settings) to 84 s (4×4×4 k-mesh, light settings) on 4 vCPUs (Intel Xeon), summing to 4.8 min.", "r²SCAN single point, 7 runs (spin-polarised): from 16 s (44 atoms, 24 k-points, light settings) to 47 s (44 atoms, 32 k-points, light settings) on 16 vCPUs (Intel Xeon), summing to 4.3 min.", "r²SCAN relaxation (22 atoms, 3×3×3 k-mesh, spin-polarised, 7 steps): 50 s on 16 vCPUs (Intel Xeon).", "r²SCAN single point with band energies, 4 runs (22 atoms, spin-polarised): from 28 s (3×3×3 k-mesh, bands at 13 k-points) to 60 s (5×5×5 k-mesh, bands at 79 k-points) on 16 vCPUs (Intel Xeon), summing to 3.1 min.", "r²SCAN+SOC single point with band energies, 2 runs (22 atoms, 3×3×3 k-mesh): 1.8 min (bands at 13 k-points) and 18 min (with a search for the band edges over many further k-points) on 16 vCPUs (Intel Xeon).", "Together these used 7.9 vCPU-hours."]}}